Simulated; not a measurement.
{"formula": "K3ICl2", "space_group": "P-3m1", "property": "band gap", "method": {"name": "HSE06, without phonons or spin–orbit coupling, but for the values that name the coupling", "program": "dft"}, "notes": ["The change that spin–orbit coupling makes to the gap is from HSE06 made self-consistent with it."], "structure": {"cell": {"a": 4.584, "c": 11.261}, "sites": [["K", "1a", 0, 0, 0], ["K", "2d", "1/3", "2/3", 0.3054], ["I", "1b", 0, 0, 0.5], ["Cl", "2d", "1/3", "2/3", 0.8475]], "relaxed_in": "r²SCAN+rVV10", "starting_structure": "a calculated one from the Open Quantum Materials Database"}, "values": {"band_gap_eV": 4.78, "gap_type": "direct", "valence_top_at": "Γ", "conduction_bottom_at": "Γ", "least_direct_gap_eV": 4.78, "band_gap_with_spin_orbit_eV": 4.44, "least_direct_gap_with_spin_orbit_eV": 4.44}, "ground_state": {"method": "r²SCAN+rVV10", "program": "dft", "energy_above_hull_meV_per_atom": 15, "band_gap_eV": 4.23, "band_gap_with_spin_orbit_eV": 3.91, "magnetic_order": "none"}, "notes_on_the_results": {"on_the_method": {"known_error": "In our tests on ten ionic halides to which it gave 4 to 6 eV, HSE06 was 1.1 to 2.6 eV narrower than the measured band gap."}}, "run_times": {"this_property": ["HSE06 single point with band energies (6 atoms, 36 k-points, bands at 2 k-points): 14 s on 16 vCPUs (Intel Xeon).", "HSE06 single point (6 atoms, 36 k-points): 11 s on 16 vCPUs (Intel Xeon).", "HSE06+SOC single point (6 atoms, 36 k-points): 28 s on 16 vCPUs (Intel Xeon).", "Together these used 14 vCPU-minutes."]}}